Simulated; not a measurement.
{"formula": "Hf8Ti2FeSb5", "space_group": "I422", "property": "magnetocrystalline anisotropy and orbital moments", "method": {"name": "r²SCAN with spin–orbit coupling, in the projected form, by second variation, summed by tetrahedra", "program": "dft", "known_error": "On 20 ferromagnetic metals in our tests, given their measured structures and orders, it had the measured easy direction for 16 and the anisotropy constant within a factor of two for 10, but another order can reverse its sign. r²SCAN has no unique form for spins that can tilt. On 60 random magnets with small cells, in the DFT code but with smearing, older PAW data and coarser k-meshes, the spin–orbit part in its multicollinear form, which we trust less, differed from the projected form's by a median of 21%, and had the other sign for 6. In the projected form, second variation came within 10% of self-consistent runs for 56 of the 58 of those that had both."}, "notes": ["With so heavy an element, second variation can be a third off a self-consistent result.", "The anisotropy is for 0 K, and includes the dipolar energy. We haven't tested the orbital moments against measurements.", "The remaining notes are on the crystal's structure and ground state.", "r²SCAN can give a metal moments that are too large, or that the real one lacks, and can choose the wrong order."], "caution": "The crystal's structure or ground state is in some doubt; see the notes after the results.", "values": {"anisotropy_constant_MJ_per_m3": -1.16, "anisotropy_energy_meV_per_magnetic_atom": -2.3, "easy_plane_at_right_angles_to": "c", "direction_is_clear_of_the_k_point_error": true, "spin_magnetisation_T": 0.07, "orbital_moments_μB": {"spins along c": {"Hf": 0.004, "Ti": -0.003, "Fe": 0.075}, "spins along a": {"Hf": -0.01, "Ti": -0.001, "Fe": 0.09}}}, "structure": {"cell": {"a": 10.907, "c": 5.436}, "sites": [["Hf", "16k", 0.0788, 0.2158, 0.2412], ["Ti", "4c", 0, 0.5, 0], ["Fe", "2a", 0, 0, 0], ["Sb", "2b", 0, 0, 0.5], ["Sb", "8j", 0.1579, 0.6579, 0.25]], "relaxed_in": "r²SCAN", "starting_structure": "a calculated one, made by putting other elements into a structure from the Materials Project or the Crystallography Open Database and relaxing it with the learned potential PET-OMat"}, "ground_state": {"method": "r²SCAN", "program": "dft", "energy_above_hull_meV_per_atom": 0, "magnetic_order": "ferromagnetic", "kind_of_order_is_decided_in_this_method": false}, "notes_on_the_results": {"notes": ["Spin–orbit coupling is added to the collinear state by second variation. In r²SCAN the spin moments within atomic spheres are Ti −0.07, Fe 2.51 μB.", "The spins lie in the plane at right angles to c. Along c they cost 2.33 meV per magnetic atom more, so K = −1.16 MJ/m³, to within about 0.04 from the k-points and how they are summed.", "In meV per magnetic atom, the energy along a less that along c is made of −2.33 from spin–orbit coupling in second variation with smearing, −0.01 from removing the smearing and +0.01 from the dipolar fields between the atoms (without a sample's shape). Half the change in each element's spin–orbit energy is Hf −1.66, Ti −0.02, Fe −0.45, Sb −0.33. That splits what two elements cause together equally between them, and would add up to the first part if second order were exact.", "Orbital moments are means over a site's atoms, projected on orthogonalised (Löwdin) atomic orbitals, in second variation, and positive where parallel to the atom's spin.", "The anisotropy field 2|K|/M would be 40.2 T, but no field, magnetic hardness or energy product is given as a value where μ₀M is under 0.2 T.", "The dipolar part is summed over the spin density of the run without spin–orbit coupling. It leaves out each atom's field on itself, taking an atom to be all the points that lie nearest to it.", "In its projected form, r²SCAN sees the spin density only along the direction that is being tested, so a tilt of the spins away from that direction has no exchange field.", "The finest k-mesh has 5,184 points. The directions' energies are summed on it by tetrahedra, which have no smearing but converge more slowly with the k-mesh. The density, the spin and orbital moments and the elements' shares have a Gaussian smearing of 0.1 eV. The PAW data and the cutoff, of 561 eV, are the defaults of the DFT code.", "The remaining notes are on the crystal's structure and ground state.", "The magnetic order is undecided, since the lowest states are too close to rank with confidence."]}, "run_times": {"this_property": ["r²SCAN single point (16 atoms, 192 k-points, spin-polarised): 2.2 min on 8 vCPUs (Intel Xeon).", "NumPy and SciPy, dipolar sum over the spin density: 10 s on 8 vCPUs (Intel Xeon).", "r²SCAN single point with force-theorem magnetic anisotropy, continued from the converged state, 2 runs (16 atoms, 192 k-points, spin-polarised): 13 min (1,536-point k-mesh for the non-self-consistent bands) and 31 min (5,184-point k-mesh for the non-self-consistent bands) on 8 vCPUs (Intel Xeon).", "Together these used 6.2 vCPU-hours."]}}